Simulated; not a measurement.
{"material": "amorphous SiO₂/largely crystalline HfO₂ with an oxide layer of 75% Ge and 25% Pa", "family": "dipole layers between amorphous silica and largely crystalline hafnia", "design": {"dopant": "Pa", "codopant": "Ge", "share": 75}, "added_cations_1e14_per_cm2": {"Ge": 5.44, "Pa": 1.81}, "method": "Learned potentials made this structure. NEP89 quenched the two films, and PET-MAD relaxed them, and then, with every mass set to 25 u, melted the middle of the stack at 5000 K, held it at 3200 K for 4.5 ps, cooled it to 1400 K in 9 ps and then to 100 K, and relaxed it. r²SCAN at 500 eV (PAW, Γ point, dipole correction) then relaxed it for up to 12 steps, towards 0.12 eV/Å. Atoms tagged 0 stayed where the potentials put them, and those tagged 2 moved as one body. The undoped stacks' and crystalline oxides' values were calculated beforehand in the DFT code, with the same PAW files. A threshold shift is the vacuum step of a blank, which is the same stack with a layer of HfO₂, less this stack's.", "check_against_measurements": "This method missed its check: for six elements, differences between mean shifts were 0.32 V off, where 0.25 was allowed and predicting no change gives 0.44. That supports a large change's direction, and not its size. The other quantities are unchecked. No measured shift was compared for Ge. No measured shift was compared for Pa.", "limits": "There is no silicon channel, gate metal or fixed charge, and the layer was put at the interface by hand. The potentials have no explicit long-range electrostatics. PET-MAD's energies favour large dipoles more than r²SCAN's do, so it probably exaggerates differences between layers. The slab's free faces can set its gap. The melt's height is fixed by an assumed volume for each oxide, which the added thickness mostly repeats.", "note": "This is one small glass. Its step scatters from glass to glass by 0.6 to 1.2 V, depending on the layer, so only the mean of many is a prediction. A state's shares are as the DFT code divides it among the atoms, and another division would give other shares.", "zero_of_the_shifts": "The blank only adds HfO₂ to HfO₂, which should shift nothing, yet its vacuum step lies 0.26 ± 0.05 V from that of the stack with no layer, for an unknown cause. So the zero of these shifts is unsure by about that much, and those from the blank were mostly more negative than the measured ones. This layer's mean shift is negative from the blank and positive from the stack with no layer, so the calculation doesn't show which way it moves a threshold.", "threshold_shift_of_all_cells_V": {"mean": -0.126, "standard_error": 0.066, "cells": 125, "mean_from_the_stack_with_no_layer": 0.135}, "r2SCAN": {"vacuum_step_hafnia_less_silica_eV": -1.121, "slab_gap_eV": 3.482, "highest_filled_state_shares": {"O": 0.95, "Si": 0.0, "Hf": 0.04, "Ge": 0.0, "Pa": 0.0}, "lowest_empty_state_shares": {"O": 0.1, "Si": 0.0, "Hf": 0.01, "Ge": 0.0, "Pa": 0.89}, "threshold_shift_V": -0.501, "largest_force_left_eV_per_angstrom": 0.083, "dopants": {"Ge": {"effective_coordination_number": 4.44, "oxygen_bond_angstrom": 1.781, "share_of_its_oxygens_on_Si": 0.31, "share_of_its_oxygens_on_Hf": 0.62}, "Pa": {"effective_coordination_number": 4.77, "oxygen_bond_angstrom": 2.141, "share_of_its_oxygens_on_Si": 0.2, "share_of_its_oxygens_on_Hf": 0.6}}, "Si_O_Si_bridges": 43, "oxygens_on_one_Si": 10, "O_O_bonds": 0}, "structure_from_the_learned_potentials": {"cell_angstrom": [10.5, 10.5, 29.0], "elements": "O Si O Si O O O Si Si Si Si O O O O O O O Si O O O O O O O O Si Si O O O Si Si Si Si O O O O O Si O Si Si O O Si O O O Si Si Si O O Si O O O O O O O O O O Si Si O O Si O O O O Hf O Hf O Hf O O O O O O O Hf O O O O Hf O Hf Hf Hf Hf Hf O O O O O O O O Hf Hf O O O O O O O O Hf Hf O O Hf O Hf O O Hf O Hf O Hf O O Hf O Hf O Hf Hf O Hf O O O O O O O O O Ge O Ge O Ge Pa O Pa O O O Ge O Ge O O O Ge", "tags": "1110001101110111100011001101110100101100111100011110000000010000010000011221121111111212211212212211222212111121112221121222222221121121221211221111111111111111111111111", "positions_angstrom": [[8.158, 5.752, 12.251], [3.172, 2.26, 12.067], [6.352, 2.454, 9.768], [8.991, 2.382, 6.282], [5.299, 9.043, 7.181], [9.316, 6.219, 5.196], [2.48, 1.558, 13.38], [8.787, 1.808, 11.536], [4.609, 7.704, 7.764], [3.391, 5.308, 12.988], [6.066, 2.569, 11.367], [1.864, 9.858, 9.827], [9.418, 9.768, 7.543], [9.39, 3.323, 11.514], [7.329, 5.175, 9.773], [3.445, 6.388, 11.755], [4.284, 5.177, 9.55], [3.86, 3.095, 8.069], [1.38, 1.75, 6.641], [6.755, 5.609, 5.188], [3.069, 3.86, 12.303], [4.438, 7.725, 9.388], [10.026, 8.776, 5.195], [5.055, 3.831, 5.93], [6.08, 4.123, 11.804], [8.668, 1.274, 9.997], [8.08, 2.36, 7.636], [4.45, 6.518, 10.477], [0.822, 5.721, 10.128], [1.513, 7.208, 10.07], [10.437, 7.407, 7.394], [9.664, 0.962, 12.563], [5.292, 5.45, 5.862], [2.692, 6.386, 6.213], [2.542, 0.73, 9.34], [8.342, 5.941, 8.822], [5.884, 6.672, 11.231], [9.853, 5.678, 9.447], [0.071, 2.704, 6.554], [8.96, 0.892, 5.577], [1.811, 4.543, 9.584], [1.022, 8.707, 10.552], [0.539, 5.514, 11.727], [0.907, 8.958, 13.764], [9.948, 10.167, 6.045], [8.339, 5.241, 7.381], [8.464, 3.611, 5.363], [7.463, 1.589, 8.924], [0.152, 10.166, 14.554], [0.968, 9.004, 12.13], [4.742, 1.864, 11.924], [4.161, 2.634, 6.547], [5.199, 0.071, 7.696], [8.218, 5.172, 5.762], [0.951, 0.298, 6.043], [2.693, 2.35, 5.875], [10.4, 7.28, 5.763], [2.547, 5.174, 7.306], [3.906, 0.121, 8.674], [10.056, 8.786, 9.877], [8.208, 7.57, 8.662], [5.4, 6.366, 7.229], [3.919, 6.022, 5.179], [6.625, 0.3, 8.404], [1.715, 1.569, 8.204], [2.571, 1.722, 10.649], [4.995, 1.237, 6.57], [9.597, 8.398, 8.393], [3.162, 4.442, 8.634], [3.12, 7.67, 7.107], [1.366, 6.71, 5.361], [6.885, 5.43, 11.309], [2.126, 2.094, 16.372], [1.896, 9.63, 23.817], [1.897, 6.132, 23.821], [8.865, 3.325, 17.91], [4.449, 4.46, 19.443], [1.894, 2.63, 23.818], [6.103, 0.942, 15.698], [0.215, 6.112, 20.099], [4.229, 1.052, 19.703], [0.685, 4.215, 18.15], [3.101, 2.814, 19.485], [2.465, 0.411, 19.105], [2.087, 9.542, 16.976], [4.301, 4.383, 21.808], [2.744, 6.875, 16.773], [9.55, 4.388, 21.806], [3.046, 7.881, 23.393], [5.286, 9.703, 20.141], [0.182, 9.617, 20.156], [9.554, 7.88, 21.808], [3.003, 5.874, 19.377], [3.043, 0.881, 23.39], [6.822, 0.883, 22.004], [1.375, 6.379, 18.213], [0.46, 9.63, 22.288], [5.711, 6.132, 22.292], [4.035, 7.678, 19.764], [6.556, 9.575, 18.388], [9.547, 0.887, 21.805], [1.576, 4.383, 22.003], [9.587, 9.634, 23.756], [9.585, 2.635, 23.757], [2.176, 8.174, 19.247], [9.589, 6.132, 23.763], [8.142, 9.506, 19.9], [7.528, 7.776, 18.213], [9.211, 7.772, 19.628], [9.633, 4.172, 19.659], [6.826, 4.384, 22.002], [5.402, 6.198, 20.176], [0.33, 2.478, 20.101], [6.203, 9.607, 16.402], [4.297, 0.882, 21.807], [7.148, 6.132, 23.82], [4.338, 9.633, 23.765], [4.701, 8.474, 18.087], [6.979, 2.544, 18.481], [8.292, 0.883, 23.389], [3.961, 4.206, 17.42], [4.338, 6.13, 23.761], [8.297, 7.881, 23.392], [1.581, 7.882, 22.002], [3.043, 4.38, 23.392], [7.144, 2.634, 23.819], [6.828, 7.881, 22.003], [5.707, 2.633, 22.291], [7.147, 9.631, 23.818], [9.28, 0.749, 19.69], [5.36, 1.06, 18.03], [5.709, 9.631, 22.292], [8.476, 5.811, 19.099], [9.777, 2.392, 15.198], [0.458, 2.633, 22.288], [6.305, 4.552, 18.346], [8.295, 4.383, 23.391], [1.572, 0.882, 22.001], [1.548, 2.241, 18.333], [0.46, 6.133, 22.292], [8.254, 2.569, 20.102], [9.628, 4.076, 16.26], [4.303, 7.888, 21.81], [4.334, 2.632, 23.76], [0.012, 8.036, 18.121], [4.696, 5.323, 13.946], [4.621, 2.57, 14.95], [0.007, 7.62, 14.097], [8.048, 5.303, 16.302], [5.555, 2.676, 20.105], [4.137, 0.183, 15.275], [7.236, 6.06, 17.724], [7.853, 0.723, 18.164], [9.425, 0.911, 14.332], [6.713, 2.748, 16.403], [3.112, 1.62, 15.036], [5.28, 4.519, 15.893], [0.178, 0.643, 18.158], [3.672, 8.584, 16.103], [7.281, 1.842, 12.134], [2.243, 5.688, 14.069], [0.416, 5.743, 16.286], [0.684, 6.137, 14.61], [5.764, 6.428, 16.63], [9.608, 4.799, 12.383], [2.396, 8.702, 14.334], [10.02, 4.84, 14.095], [7.742, 0.602, 14.661], [1.224, 9.587, 18.574]]}, "structure_after_r2SCAN": {"cell_angstrom": [10.5, 10.5, 29.0], "elements": "O Si O Si O O O Si Si Si Si O O O O O O O Si O O O O O O O O Si Si O O O Si Si Si Si O O O O O Si O Si Si O O Si O O O Si Si Si O O Si O O O O O O O O O O Si Si O O Si O O O O Hf O Hf O Hf O O O O O O O Hf O O O O Hf O Hf Hf Hf Hf Hf O O O O O O O O Hf Hf O O O O O O O O Hf Hf O O Hf O Hf O O Hf O Hf O Hf O O Hf O Hf O Hf Hf O Hf O O O O O O O O O Ge O Ge O Ge Pa O Pa O O O Ge O Ge O O O Ge", "tags": "1110001101110111100011001101110100101100111100011110000000010000010000011221121111111212211212212211222212111121112221121222222221121121221211221111111111111111111111111", "positions_angstrom": [[8.202, 5.608, 12.216], [3.31, 2.043, 11.976], [6.482, 2.45, 9.764], [8.991, 2.382, 6.282], [5.299, 9.043, 7.181], [9.316, 6.219, 5.196], [2.688, 1.241, 13.247], [8.909, 1.646, 11.45], [4.609, 7.704, 7.764], [3.476, 5.055, 12.936], [6.194, 2.464, 11.352], [1.847, 9.756, 9.685], [9.418, 9.768, 7.543], [9.498, 3.166, 11.386], [7.307, 5.174, 9.746], [3.484, 6.225, 11.775], [4.295, 5.157, 9.535], [3.86, 3.095, 8.069], [1.38, 1.75, 6.641], [6.755, 5.609, 5.188], [3.219, 3.637, 12.179], [4.467, 7.688, 9.403], [10.026, 8.776, 5.195], [5.055, 3.831, 5.93], [6.137, 4.017, 11.796], [8.723, 1.126, 9.918], [8.08, 2.36, 7.636], [4.468, 6.467, 10.493], [0.828, 5.635, 10.072], [1.581, 7.083, 9.94], [10.437, 7.407, 7.394], [9.835, 0.718, 12.354], [5.292, 5.45, 5.862], [2.692, 6.386, 6.213], [2.516, 0.66, 9.293], [8.342, 5.941, 8.822], [5.894, 6.596, 11.278], [9.846, 5.631, 9.425], [0.071, 2.704, 6.554], [8.96, 0.892, 5.577], [1.802, 4.442, 9.551], [1.1, 8.57, 10.448], [0.548, 5.441, 11.667], [1.173, 8.594, 13.642], [9.948, 10.167, 6.045], [8.339, 5.241, 7.381], [8.464, 3.611, 5.363], [7.518, 1.543, 8.901], [0.517, 9.881, 14.378], [1.174, 8.747, 12.027], [4.876, 1.668, 11.775], [4.161, 2.634, 6.547], [5.199, 0.071, 7.696], [8.218, 5.172, 5.762], [0.951, 0.298, 6.043], [2.693, 2.35, 5.875], [10.4, 7.28, 5.763], [2.547, 5.174, 7.306], [3.906, 0.121, 8.674], [10.09, 8.679, 9.886], [8.208, 7.57, 8.662], [5.4, 6.366, 7.229], [3.919, 6.022, 5.179], [6.625, 0.3, 8.404], [1.715, 1.569, 8.204], [2.584, 1.585, 10.614], [4.995, 1.237, 6.57], [9.597, 8.398, 8.393], [3.162, 4.442, 8.634], [3.12, 7.67, 7.107], [1.366, 6.71, 5.361], [6.9, 5.351, 11.298], [2.452, 1.466, 16.177], [2.218, 8.951, 23.529], [2.219, 5.453, 23.533], [9.134, 2.744, 17.666], [4.75, 3.791, 19.177], [2.216, 1.951, 23.529], [6.384, 0.344, 15.468], [0.536, 5.456, 19.81], [4.547, 0.37, 19.424], [0.975, 3.579, 17.848], [3.431, 2.14, 19.207], [2.762, -0.239, 18.891], [2.485, 8.896, 16.741], [4.623, 3.704, 21.52], [3.056, 6.286, 16.524], [9.873, 3.709, 21.518], [3.369, 7.202, 23.105], [5.626, 9.027, 19.86], [0.498, 8.953, 19.887], [9.876, 7.201, 21.52], [3.337, 5.22, 19.116], [3.365, 0.202, 23.102], [7.144, 0.204, 21.716], [1.708, 5.766, 17.975], [0.783, 8.951, 22.0], [6.034, 5.453, 22.004], [4.384, 7.031, 19.473], [6.88, 8.943, 18.082], [9.87, 0.208, 21.517], [1.898, 3.704, 21.715], [9.909, 8.955, 23.468], [9.907, 1.956, 23.469], [2.511, 7.523, 19.014], [9.911, 5.453, 23.475], [8.459, 8.874, 19.619], [7.86, 7.155, 17.947], [9.539, 7.152, 19.364], [9.948, 3.533, 19.395], [7.148, 3.705, 21.714], [5.743, 5.547, 19.876], [0.639, 1.839, 19.826], [6.504, 8.974, 16.089], [4.619, 0.203, 21.519], [7.47, 5.453, 23.532], [4.66, 8.954, 23.477], [4.986, 7.923, 17.805], [7.292, 1.895, 18.227], [8.615, 0.204, 23.101], [4.295, 3.56, 17.146], [4.66, 5.451, 23.473], [8.619, 7.202, 23.104], [1.903, 7.203, 21.713], [3.366, 3.701, 23.103], [7.467, 1.955, 23.53], [7.15, 7.202, 21.715], [6.03, 1.954, 22.003], [7.469, 8.952, 23.53], [9.598, 0.097, 19.41], [5.682, 0.39, 17.738], [6.031, 8.952, 22.004], [8.752, 5.183, 18.907], [10.073, 1.981, 14.963], [0.78, 1.954, 22.0], [6.598, 3.888, 18.115], [8.617, 3.704, 23.103], [1.894, 0.202, 21.713], [1.85, 1.601, 18.093], [0.782, 5.454, 22.004], [8.573, 1.902, 19.829], [9.892, 3.584, 16.07], [4.625, 7.209, 21.522], [4.657, 1.953, 23.472], [0.346, 7.435, 17.863], [4.744, 5.051, 13.952], [4.916, 2.057, 14.734], [0.16, 7.347, 14.022], [8.223, 4.711, 16.099], [5.869, 1.986, 19.83], [4.432, -0.384, 14.988], [7.488, 5.438, 17.574], [8.174, 0.087, 17.864], [9.704, 0.51, 14.114], [6.989, 2.152, 16.169], [3.43, 1.073, 14.83], [5.622, 3.95, 15.687], [0.5, -0.012, 17.889], [4.024, 7.946, 15.83], [7.428, 1.756, 12.124], [2.242, 5.248, 13.943], [0.576, 5.316, 16.158], [0.745, 5.817, 14.503], [5.973, 5.811, 16.554], [9.645, 4.634, 12.274], [2.656, 8.194, 14.13], [10.051, 4.559, 13.976], [8.055, 0.082, 14.438], [1.558, 8.94, 18.311]]}, "run_times": ["melt and quench of 2 cells with the learned potential PET-MAD, 64 runs (169 atoms): 3,075 to 6,263 s each on 4 vCPUs (AMD EPYC, Intel Xeon).", "r²SCAN relaxation, 128 runs (169 atoms): 196 to 2,552 s each on 16 vCPUs (AMD EPYC, Intel Xeon).", "HSE06 single point, 4 runs (169 atoms): 433 to 587 s each on 16 vCPUs (AMD EPYC)."]}